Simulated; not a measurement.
{"formula": "Cu2ZnSnSe4", "space_group": "I-42m", "property": "electric field gradients and quadrupole couplings", "method": {"name": "r²SCAN", "program": "dft", "known_error": "In our tests on 74 crystals, 83 quadrupole couplings of various elements lay typically 10% from the measured ones, and within 25% four times in five, though small ones can be far off."}, "notes": ["The gradients are for atoms at rest. Vzz is the tensor's principal value of largest size. A coupling is the size of eQVzz/h, for the isotope's tabulated quadrupole moment Q (Stone, IAEA, INDC(NDS)-0833, 2021).", "Spin–orbit coupling is left out, which can move the gradients at and beside Sn. In our tests it moved some heavy elements' by next to nothing, and Bi's in Bi₂Se₃ by over half.", "The remaining notes are on the crystal's structure and ground state.", "r²SCAN puts Cu's and Ag's filled d levels too high, so such a compound's gap is typically 0.6 to 1.1 eV too narrow, and can close."], "caution": "Some of these results are doubtful; see the notes after them.", "structure": {"cell": {"a": 5.689, "c": 11.422}, "sites": [["Cu", "4d", 0, 0.5, 0.25], ["Zn", "2a", 0, 0, 0], ["Sn", "2b", 0, 0, 0.5], ["Se", "8i", 0.2411, 0.2411, 0.1342]], "relaxed_in": "r²SCAN", "starting_structure": "a calculated one from the Materials Project"}, "values": {"sites": {"Cu": {"Vzz_1e21_V_per_m2": -1.11, "asymmetry": 0.0, "Vzz_axis": "along c", "isotope": "63Cu", "quadrupole_coupling_size_MHz": 5.88, "highest_NQR_line_MHz": 2.94}, "Zn": {"Vzz_1e21_V_per_m2": 0.06, "asymmetry": 0.0, "isotope": "67Zn", "quadrupole_coupling_size_MHz": 0.17, "highest_NQR_line_MHz": 0.051}, "Sn": {"Vzz_1e21_V_per_m2": 1.22, "asymmetry": 0.0}, "Se": {"Vzz_1e21_V_per_m2": 24.8, "asymmetry": 0.41}}}, "ground_state": {"method": "r²SCAN", "program": "dft", "energy_above_hull_meV_per_atom": 9, "magnetic_order": "none"}, "notes_on_the_results": {"notes": ["By Löwdin's projections, Cu's d orbitals hold 9.82 electrons, and dxy + dx²−y² − (dxz + dyz)/2 − dz² is −0.03, with z along the axis of Vzz. These counts move charge from anions to cations, so they compare only between sites with like neighbours, and to about 0.03 electron. A positive imbalance makes Vzz more positive, but uneven p orbitals, which aren't counted, often outweigh it.", "At Zn, Sn and Se, a coarser mesh of k-points may change the gradient by up to a quarter, or by 0.04 × 10²¹ V/m² where it is small."]}, "run_times": {"this_property": ["r²SCAN single point with electric field gradients (8 atoms, 2,000 k-points): 26 s on 16 vCPUs (Intel Xeon).", "r²SCAN single point with electric field gradients (8 atoms, 1,024 k-points): 21 s on 4 vCPUs (AMD EPYC).", "r²SCAN single point (8 atoms, 432 k-points): 29 s on 4 vCPUs (AMD EPYC).", "Together these used 10 vCPU-minutes."]}}